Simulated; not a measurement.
{"formula": "Y2ZrS5", "space_group": "Pnma", "property": "electronic permittivity and Born charges", "method": {"name": "HSE06 perturbation theory, with the ions held, on the structure from r²SCAN", "program": "dft", "known_error": "In our tests of HSE06 on 19 crystals without moments, the electronic permittivity was typically 2% from the measured one, and at worst 35% too low."}, "notes": ["Those differ slightly, which adds to the error of any difference between the runs, and can by itself fail a check.", "The indices and the reflectance, at normal incidence, hold well below the gap and above the vibrations, and the polarisability is by Clausius and Mossotti's relation. A single permittivity is a mean over directions, and the single index and the reflectance follow from the mean electronic permittivity. The principal indices are listed lowest first, and the birefringence is their spread.", "Tensors have x along a and y in the plane of a and b, and a Born tensor is that of the atom at its site's listed position, with a row for each direction of the field. An element's sites are numbered in the structure's order.", "The structure's stability wasn't tested in HSE06.", "The remaining notes are on the crystal's structure and ground state.", "The gap in r²SCAN is typically 20 to 30% too narrow, by our tests."], "caution": "Some of these results are doubtful; see the notes after them.", "values": {"electronic_permittivity": 7.67, "refractive_index": 2.77, "principal_refractive_indices": [2.747, 2.758, 2.805], "birefringence": 0.058, "reflectance_below_the_gap": 0.22, "electronic_polarisability_Å3_per_formula_unit": 26.9, "electronic_permittivity_tensor": [[7.61, 0, 0], [0, 7.87, 0], [0, 0, 7.55]], "born_charges_e": [{"site": "Y", "mean": 3.88, "tensor": [[3.94, -0.18, 0.17], [0.13, 3.83, 0.25], [0.05, 0.3, 3.88]]}, {"site": "Zr", "mean": 4.67, "tensor": [[4.55, 0, 0.18], [0, 5.56, 0], [0.44, 0, 3.9]]}, {"site": "S1", "mean": -2.52, "tensor": [[-2.61, 0, -0.18], [0, -2.62, 0], [0.21, 0, -2.34]]}, {"site": "S2", "mean": -2.55, "tensor": [[-2.26, 0, -0.19], [0, -2.6, 0], [-0.18, 0, -2.79]]}, {"site": "S3", "mean": -2.47, "tensor": [[-2.78, 0, -0.01], [0, -2.49, 0], [0.08, 0, -2.15]]}, {"site": "S4", "mean": -2.45, "tensor": [[-2.39, -0.02, -0.46], [-0.15, -2.76, 0.42], [-0.35, 0.27, -2.19]]}]}, "structure": {"cell": {"a": 11.599, "b": 7.752, "c": 7.267}, "sites": [["Y", "8d", 0.1791, 0.0026, 0.0201], ["Zr", "4c", 0.494, 0.25, 0.0774], ["S", "4c", 0.208, 0.25, 0.3084], ["S", "4c", 0.3186, 0.25, 0.8305], ["S", "4c", 0.497, 0.25, 0.4487], ["S", "8d", 0.0949, 0.0366, 0.6597]], "relaxed_in": "r²SCAN", "starting_structure": "a calculated one from the Materials Project"}, "ground_state": {"method": "r²SCAN", "program": "dft", "energy_above_hull_meV_per_atom": 0, "magnetic_order": "none"}, "notes_on_the_results": {"notes": ["The field's k-mesh was a little too coarse. So HSE06's response is corrected by two thirds of the change that r²SCAN shows from that mesh to a converged one, since HSE06's electronic permittivity changed by about that share in our tests. Uncorrected, the mean electronic permittivity is 7.43."]}, "run_times": {"this_property": ["HSE06 single point (32 atoms, 8 k-points): 47 s on 16 vCPUs (AMD EPYC).", "HSE06 DFPT permittivity and Born charges with their ground state (32 atoms, 8 k-points): 23 min on 32 vCPUs (AMD EPYC).", "r²SCAN DFPT permittivity and Born charges with their ground state (32 atoms, 8 k-points): 2.4 min on 16 vCPUs (AMD EPYC).", "r²SCAN DFPT permittivity and Born charges with their ground state (32 atoms, 24 k-points, further k-points of its own for the field's response): 1.8 min on 16 vCPUs (AMD EPYC).", "Together these used 14 vCPU-hours."]}}